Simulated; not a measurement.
{"formula": "Ca2ScPaN4", "space_group": "P2/m", "property": "refractive index and optical absorption", "method": {"name": "r²SCAN by independent particles, moved to HSE06's gap, without excitons, local fields, phonons or spin–orbit coupling", "program": "dft", "known_error": "In our tests on 54 crystals with direct gaps over 1.2 eV, it missed the refractive index measured below the gap by 3% on average, while Abbe numbers were about a quarter too high, and absorption near the edge was often only half the measured."}, "notes": ["If p, d or f levels of Pa form a band edge, spin–orbit coupling mixes them, which can brighten a weak or forbidden transition, though not one that parity forbids, and can shrink the spread between polarisations. r²SCAN misplaces the f levels of Pa, so the transitions from or to them are unreliable.", "The onsets share the error of HSE06's gap. In our three tests on gaps that end in an empty f level, HSE06 without spin–orbit coupling lay 0 to 1.1 eV above the measured optical gap.", "Coordinates of k are in the reciprocal axes of the conventional cell.", "The remaining notes are on the crystal's structure and ground state.", "Few compounds of Pa have been made, so a missing competing phase is likelier than usual.", "The gap in r²SCAN is typically 20 to 30% too narrow, by our tests.", "With spin–orbit coupling a gap in r²SCAN is usually too narrow, so it needn't be nearer the real one than the gap without."], "caution": "Some of these results are doubtful; see the notes after them.", "values": {"refractive_index_at_long_wavelengths": 2.55, "electronic_permittivity": 6.53, "refractive_index_at_589_nm": 2.78, "refractive_index_at_589_nm_by_polarisation": {"perpendicular to the ab plane": 2.64, "along b": 2.83, "along a": 2.86}, "birefringence_at_long_wavelengths": 0.165, "birefringence_at_589_nm": 0.217, "abbe_number": null, "onset_of_direct_absorption_at_1_per_μm_eV": 2.33, "onset_above_band_gap_eV": 0.27, "onset_of_direct_absorption_at_10_per_μm_eV": 2.94, "direct_absorption_at_589_nm_per_μm": 0, "efficiency_of_an_ideal_solar_cell_0.5_μm_thick_by_direct_absorption_percent": 13.9}, "structure": {"cell": {"a": 5.838, "b": 3.473, "c": 5.945, "beta": 108.44}, "sites": [["Ca", "1a", 0, 0, 0], ["Ca", "1e", 0.5, 0.5, 0], ["Sc", "1f", 0, 0.5, 0.5], ["Pa", "1g", 0.5, 0, 0.5], ["N", "2m", 0.2453, 0, 0.7153], ["N", "2n", 0.2597, 0.5, 0.2832]], "relaxed_in": "r²SCAN", "starting_structure": "a calculated one from the Alexandria database"}, "ground_state": {"method": "r²SCAN", "program": "dft", "energy_above_hull_meV_per_atom": 52, "magnetic_order": "none"}, "notes_on_the_results": {"notes": ["Every transition is moved up by 0.73 eV, which makes the least direct gap 2.22 eV, as in HSE06. The band gap in HSE06 is 2.06 eV, and without phonons nothing is absorbed between the two.", "The transition across r²SCAN's least direct gap, at the zone-boundary point k = (0.5, 0.5, −0.5), is weak: its Kane energy 2|p|²/m is 0.25 eV, as a mean over polarisations. The first transition at that point whose mean Kane energy is 1 eV or more lies 1.30 eV higher.", "Some polarisation reaches 1 per μm at 2.26 eV, and at 2.67 eV all of them do, a spread of 0.41 eV. The first polarisation lies nearly perpendicular to the bc plane and the last at 20° from c, 63° apart.", "Up to 9 eV, the mean ε₂, smoothed by 0.1 eV, has a peak of 6.6 at 5.2 eV.", "The mean index rises by 0.2633 from 656 to 486 nm, for an Abbe number of 6.8, which doesn't count, since the crystal absorbs at or near those wavelengths.", "Sunlight (AM1.5G) offers 13.3 mA/cm² above the band gap of 2.06 eV, of which a film 500 nm thick on a mirror, with no reflection at its front, absorbs 8.6 by direct transitions. With only the radiative loss of a perfect absorber with that gap, a film's efficiency would be 13.9%.", "Spin–orbit coupling, which is left out, narrows the least direct gap by 0.14 eV, and may move the onsets by as much. The absorption at 589 nm could then be much stronger."]}, "run_times": {"this_property": ["HSE06 single point with band energies (8 atoms, 128 k-points, bands at 1 k-point): 49 s on 16 vCPUs (Intel Xeon).", "r²SCAN single point with independent-particle optics (8 atoms, 128 k-points, 84 bands, k·p interpolation between the k-points): 55 s on 4 vCPUs (Intel Xeon).", "r²SCAN single point with independent-particle optics (8 atoms, 128 k-points, 1 k-point for the optics, 39 empty bands): 23 s on 4 vCPUs (Intel Xeon).", "Together these used 18 vCPU-minutes."]}}